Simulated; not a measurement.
{"formula": "Sc2Mg", "space_group": "I4/mmm", "property": "plasma frequency and Fermi velocity", "method": {"name": "r²SCAN", "program": "The DFT code and BoltzTraP2 26.3.1", "known_error": "In our tests on 28 metals, its plasma frequencies missed the measured ones by 13% in the median and were mostly too high, most of all in the magnets Fe and FeSn, at 1.7 and 2.6 times the measured."}, "notes": ["BoltzTraP2 interpolated the bands from 264 irreducible k-points. The sums over the Fermi surface are at 300 K, without spin–orbit coupling. The plasma frequency is Drude's, unscreened. All electrons are taken to have one mean free path λ, which isn't calculated. Correlations that make electrons heavier are left out.", "These are the figures of the magnetic order that is given, and can change much with that order.", "The remaining notes are on the crystal's structure and ground state.", "r²SCAN can give a metal moments that are too large, or that the real one lacks, and can choose the wrong order."], "structure": {"cell": {"a": 3.318, "c": 13.139}, "sites": [["Sc", "4e", 0, 0, 0.3334], ["Mg", "2a", 0, 0, 0]], "relaxed_in": "r²SCAN", "starting_structure": "a calculated one from the Alexandria database"}, "values": {"plasma_frequency_eV": 3.35, "rms_fermi_velocity_1e5_m_per_s": 4.41, "resistivity_times_mean_free_path_1e-16_ohm_m2": 20.2, "lowest_plasma_frequency_eV": 2.67, "highest_plasma_frequency_eV": 3.65, "resistivity_times_mean_free_path_along_best_axis_1e-16_ohm_m2": 17.7, "resistivity_times_mean_free_path_along_worst_axis_1e-16_ohm_m2": 28.3, "spin_polarisation_of_current_percent": -25}, "ground_state": {"method": "r²SCAN", "program": "dft", "energy_above_hull_meV_per_atom": 0, "magnetic_order": "ferromagnetic"}, "notes_on_the_results": {"notes": ["The plasma frequency is 3.65 eV in the ab plane and 2.67 along c, with a root mean square of 3.35.", "The resistivity times λ is 17.7 × 10⁻¹⁶ Ω m² in the ab plane and 28.3 along c, with a harmonic mean of 20.2.", "The mean plasma frequency is 2.06 eV for the majority spin and 2.65 eV for the minority spin, which add in squares. In these sums the two spins have 0.20 and 0.33 states per eV and atom, with root-mean-square velocities of 4.40 and 4.42 × 10⁵ m/s. With one relaxation time, the current's spin polarisation is 25%, in favour of the minority spin."]}, "run_times": {"this_property": ["r²SCAN single point with band energies (3 atoms, 3,200 k-points, bands at 108 k-points, spin-polarised): 19 s on 4 vCPUs (AMD EPYC).", "r²SCAN single point with band energies, 2 runs (3 atoms, 3,200 k-points, spin-polarised): 8 s (bands at 264 k-points) and 11 s (bands at 320 k-points) on 16 vCPUs (AMD EPYC).", "BoltzTraP2, band interpolation and Boltzmann transport, 2 runs (3 atoms, 7 bands): 7 s (108 irreducible k-points) and 7 s (264 irreducible k-points) on 4 vCPUs (AMD EPYC).", "Together these used 7.3 vCPU-minutes."]}}